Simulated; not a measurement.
{"material": "A free film of tetragonal (P4₂/nmc) HfO2 with (101) faces, 8 layers of cations thick, at its crystal's own lattice, with 4 × (H2O taken up) on each face of the cell", "series": ["A free film of tetragonal (P4₂/nmc) HfO2 with (101) faces, 8 layers of cations thick, at its crystal's own lattice, with both faces ended alike. What changes is the ending.", "A free film of tetragonal (P4₂/nmc) HfO2 with (101) faces, at its crystal's own lattice, with 4 × (H2O taken up) on each face of the cell. What changes is the thickness.", "A free film of HfO2 with faces that come from the fluorite cube's {111}, 8 layers of cations thick, at its crystal's own lattice, with 4 × (H2O taken up) on each face of the cell. What changes is the phase and its face.", "A free film of a compound in the phase tetragonal (P4₂/nmc) with (101) faces, 8 layers of cations thick, at its crystal's own lattice, with 4 × (H2O taken up) on each face of the cell. What changes is the compound."], "method": "Plane-wave PAW DFT in VASP 6.6.1, with static nuclei and a 600 eV cutoff, on a neutral periodic film of Hf32O72H16 with 14 Å of vacuum and a dipole correction. It was cut from the crystal's r²SCAN+rVV10 structure (indexed on a cell of 3.565, 3.565 and 5.157 Å at 90.0°, 90.0° and 90.0°), with a face of 7.131 × 7.212 Å at 60.4°. Energies are on a 1×2 k-mesh that is shifted off Γ. Levels are on a 2×2 one with Γ, which can miss a band's edge, and so are HSE06's energies, as differences from r²SCAN+rVV10's. One-shot HSE06 is HSE06's energy and levels on r²SCAN+rVV10's orbitals, without self-consistency. There is no vibrational energy, substrate or electrode. The learned potential PET-MAD, with an electrostatic term of ours, relaxed 882 arrangements of a face on 1 cut of the crystal, with the inside held, and then 48 whole films. It also relaxed 10 starts made from the forms that like films take at another thickness or strain, in a smaller cell or in a like compound. With steps from PET-MAD, r²SCAN+rVV10 relaxed 6 structures, and this is the lowest that keeps the phase. The others ended -0.28, -0.40, -0.46, -0.64 and -0.96 eV from it. No larger cell was searched, and no other phase unless this film or a like one fell into it. Every atom was free, with no symmetry. The other functionals' values are single points on that structure and on its crystal's. By our own marks, a film keeps its phase if at most a twentieth of its middle layers' bonds break, as few are new, and as vectors they lie within 0.3 Å of the crystal's on average, and keep 40% of the differences between their lengths. A bond that moves by over 1.2 Å counts as broken.", "known_errors": ["r²SCAN+rVV10's adsorption energies of water, with no vibrations, against 10 heats measured on oxides' powders: 39% off on average (our mark is 25%), and 10 are too large in size; the changes between them are 59% off (mark 50%), and 26 of 33 go the right way. This missed our marks.", "r²SCAN+rVV10's adsorption energies of water and ammonia, with no vibrations, against 6 from thermal desorption off single faces of TiO2 and MgO: 24% off on average (our mark is 25%), and 5 are too large in size; the changes between them are 40% off (mark 50%), and 6 of 6 go the right way. This met our marks.", "r²SCAN+rVV10's surface energies with water, against 7 measured on powders: 62% off on average (our mark is 25%), and 0 are too large in size; the changes between them are 92% off (mark 50%), and 13 of 17 go the right way. This missed our marks.", "The crystals' ionisation energies in HSE06, one-shot or self-consistent, against 9 from photoemission on oxides and GaN: 7% off on average (our mark is 10%), and 3 are too large in size; the changes between them are 71% off (mark 50%), and 24 of 27 go the right way. This missed our marks.", "A search with twice the effort, from another seed, found a lower form, by over 0.02 J/m², in 3 of 34 films with an ending or moved ions that keep their phase. The largest gain was 0.09 J/m², or 8% of their mean surface energy.", "The records give the forms so found, but a film with no such start may have missed as much.", "With hydrogen on the faces, the levels depend on which of several nearly tied arrangements is lowest. In 33 of our first 94 watered films with several forms, those within 0.1 eV of each other differed by over 0.5 eV in the vacuum's step, and by up to 1.9 eV, or 30% of an ionisation energy.", "In PBEsol, Quantum ESPRESSO's energies for each area differ from VASP's by 1.1% on average, in 82 of our bare films.", "On average over the 348 of our bare HfO2 films that had both, one-shot HSE06 differs from self-consistent HSE06 by 0.3% in the energy for each area, +0.05 eV (+0.6%) in the ionisation energy and +0.13 eV (+2.5%) in the gap.", "Another code, our DFT code, with its own PAW files, puts the polar, antipolar and tetragonal crystals' r²SCAN+rVV10 energies over the monoclinic's within 2.1 meV per cation of VASP's, and within 3.5%."], "doubts": ["Some of these results are doubtful; see the notes after them."], "thickness_at_the_crystal's_density_nm": 2.35, "r²SCAN+rVV10_phase": "Of the 160 bonds that its middle has as cut, it has broken 0, and it has made 0 new. As vectors they lie 0.02 Å from the crystal's, and have 103% of the differences between their lengths. The coordination there is 6.7. So it keeps its phase. It is only metastable, as another film that was found lies 0.96 eV a cell (30 meV per cation) lower in r²SCAN+rVV10, at the same lattice. Of the 160 bonds that that one's middle has as cut, it has broken 20, and it has made 0 new. As vectors they lie 0.48 Å from the crystal's, and have 126% of the differences between their lengths. The coordination there is 6.6. So it has left its phase, as it was cut. Of the compound's crystals that we calculated, each turned and strained to fit, the nearest to its middle is polar orthorhombic (Pca2₁), with the atoms a root-mean-square 0.09 Å off, and the next is rhombohedral (R3), at 0.27 Å.", "energies": {"about": "The film's energy over that of its crystal and the gases, for the area of its two faces, so it's their mean. The cell takes up 8 H2O, as free molecules at 0 K.", "surface_energy_J_per_m2": {"r²SCAN+rVV10": -0.279, "r²SCAN": -0.317, "PBEsol": -0.341, "LDA": -0.666, "one-shot HSE06": -0.175}, "the_compound's_usual_phase": "monoclinic (P2₁/c)", "the_film's_energy_over_that_phase's_crystal_and_the_gases_meV_per_cation": {"r²SCAN+rVV10": 79.1, "r²SCAN": 92.2, "PBEsol": 75.3, "LDA": -1.6, "one-shot HSE06": 125.0}, "its_own_crystal's_part_of_that_meV_per_cation": {"r²SCAN+rVV10": 127.8, "r²SCAN": 147.5, "PBEsol": 134.8, "LDA": 114.6, "one-shot HSE06": 155.5}, "coverage": "8.95 × (H2O taken up) per nm²", "energy_of_the_change_from_the_bare_film_eV": {"for": "each (H2O taken up)", "r²SCAN+rVV10": -1.282, "r²SCAN": -1.14, "PBEsol": -1.104, "LDA": -1.491, "one-shot HSE06": -0.96, "methods_agree_on_the_sign": "yes"}}, "r²SCAN+rVV10_stress": {"about": "The film's stress beyond its crystal's, as the mean of its two faces. It's positive where a face would shrink, and x is along the cell's first axis.", "surface_stress_N_per_m": {"xx": -1.45, "yy": 1.16, "xy": -0.01}}, "levels_eV": {"the_top's_vacuum_over_the_bottom's": {"r²SCAN+rVV10": 0.0, "r²SCAN": 0.0, "PBEsol": 0.0, "LDA": 0.0}, "about_the_edges": "Against the vacuum beside each face. The film's own edges are its last filled and first empty levels, wherever in the film they lie. The crystal's edges are those of the bulk, placed by the mean potential at the middle layers' cations, so they leave out surface states and confinement.", "the_film's_own_edges": {"r²SCAN+rVV10": {"top": {"ionisation_energy": 5.74, "electron_affinity": 1.03}, "bottom": {"ionisation_energy": 5.74, "electron_affinity": 1.03}, "gap": 4.7}, "one-shot HSE06": {"top": {"ionisation_energy": 6.44, "electron_affinity": 0.97}, "bottom": {"ionisation_energy": 6.44, "electron_affinity": 0.98}, "gap": 5.47}}, "the_crystal's_edges": {"r²SCAN+rVV10": {"top": {"ionisation_energy": 5.69, "electron_affinity": 0.51}, "bottom": {"ionisation_energy": 5.69, "electron_affinity": 0.51}, "gap": 5.18}, "one-shot HSE06": {"top": {"ionisation_energy": 6.4, "electron_affinity": 0.05}, "bottom": {"ionisation_energy": 6.4, "electron_affinity": 0.05}, "gap": 6.35}}, "change_in_the_crystal's_ionisation_energy_from_the_bare_film_as_the_faces'_mean": {"r²SCAN+rVV10": -1.95, "one-shot HSE06": -1.95, "methods_agree_on_the_sign": "yes"}}, "r²SCAN+rVV10_structure": {"about": "Coordinations are Hoppe's effective ones, with their weighted bond lengths. An anion's charge is Bader's, with its hydrogens'. A face's anions are those down to 1.2 Å under its outer layer of cations.", "space_group_within_0.05_A": "P2_1/m", "its_cut_leaves_two_like_faces": true, "the_crystal": {"coordination": 6.8, "bond_A": 2.143, "bader_charge_e": 2.68, "anions": ["8 O on 4 cations at 2.21 Å, -1.34 e"]}, "layers_of_cations_from_the_top": {"coordination": [6.1, 6.6, 6.7, 6.7, 6.7, 6.7, 6.6, 6.1], "bond_A": [2.117, 2.14, 2.141, 2.142, 2.142, 2.141, 2.14, 2.117], "bader_charge_e": [2.67, 2.68, 2.67, 2.68, 2.68, 2.67, 2.68, 2.67]}, "spacings_between_them_A": [2.965, 2.943, 2.939, 2.937, 2.939, 2.943, 2.965], "their_changes_from_the_crystal's_percent": [1.1, 0.4, 0.2, 0.1, 0.2, 0.4, 1.1], "each_face's_anions_and_any_foreign_ones_inside": {"top": ["2 O on 3 cations at 2.07 Å, -1.29 e", "4 O on 4 cations at 2.23 Å, -1.33 e", "2 OH on 1 cation at 2.11 Å, -0.70 e", "2 OH on 3 cations at 2.34 Å, -0.71 e", "2 OH2 on 1 cation at 2.41 Å, -0.02 e"], "bottom": ["2 O on 3 cations at 2.07 Å, -1.29 e", "4 O on 4 cations at 2.23 Å, -1.33 e", "2 OH on 1 cation at 2.11 Å, -0.70 e", "2 OH on 3 cations at 2.34 Å, -0.71 e", "2 OH2 on 1 cation at 2.41 Å, -0.02 e"]}, "cell_A": [[7.131, 0.0, 0.0], [3.565, 6.269, 0.0], [0.0, 0.0, 40.3]], "fractional_positions": {"H": "0.2529 0.4949 0.8262; 0.7530 0.4949 0.8261; 0.2721 0.1676 0.8142; 0.5604 0.1680 0.8142; 0.7721 0.1681 0.8142; 0.0601 0.1682 0.8141; 0.4021 0.6968 0.8046; 0.9019 0.6967 0.8046; 0.5094 0.9819 0.1955; 0.0090 0.9819 0.1955; 0.3512 0.5102 0.1860; 0.6389 0.5102 0.1860; 0.8503 0.5111 0.1859; 0.1390 0.5111 0.1859; 0.6581 0.1840 0.1741; 0.1582 0.1836 0.1738", "O": "0.2162 0.0673 0.8119; 0.7166 0.0675 0.8119; 0.3067 0.3870 0.8093; 0.8068 0.3869 0.8092; 0.4121 0.6763 0.7810; 0.9122 0.6763 0.7810; 0.4457 0.1089 0.7633; 0.9457 0.1090 0.7632; 0.5769 0.3461 0.7409; 0.0773 0.3461 0.7409; 0.1260 0.7486 0.7345; 0.6258 0.7490 0.7345; 0.7561 0.9884 0.7042; 0.2560 0.9884 0.7042; 0.7908 0.4188 0.6962; 0.2907 0.4191 0.6961; 0.4262 0.6482 0.6680; 0.9259 0.6482 0.6680; 0.4619 0.0768 0.6605; 0.9618 0.0769 0.6605; 0.0960 0.3086 0.6312; 0.5958 0.3086 0.6312; 0.1306 0.7393 0.6241; 0.6304 0.7396 0.6241; 0.7661 0.9684 0.5949; 0.2659 0.9685 0.5949; 0.7996 0.4014 0.5875; 0.2995 0.4015 0.5875; 0.4350 0.6306 0.5583; 0.9348 0.6307 0.5583; 0.4686 0.0633 0.5511; 0.9684 0.0635 0.5511; 0.1044 0.2917 0.5219; 0.6042 0.2919 0.5219; 0.1378 0.7250 0.5147; 0.6376 0.7251 0.5147; 0.7733 0.9539 0.4854; 0.2732 0.9539 0.4854; 0.8068 0.3870 0.4782; 0.3065 0.3871 0.4782; 0.4425 0.6154 0.4490; 0.9423 0.6157 0.4489; 0.4762 0.0483 0.4418; 0.9760 0.0483 0.4418; 0.1115 0.2774 0.4126; 0.6114 0.2775 0.4126; 0.1452 0.7104 0.4052; 0.6448 0.7104 0.4052; 0.7806 0.9392 0.3761; 0.2804 0.9396 0.3759; 0.8152 0.3702 0.3689; 0.3150 0.3702 0.3689; 0.9491 0.6021 0.3396; 0.4492 0.6019 0.3396; 0.4853 0.0305 0.3321; 0.9846 0.0305 0.3321; 0.1205 0.2595 0.3041; 0.6201 0.2602 0.3038; 0.1551 0.6903 0.2959; 0.6549 0.6903 0.2959; 0.7854 0.9295 0.2656; 0.2850 0.9303 0.2656; 0.8344 0.3325 0.2592; 0.3334 0.3326 0.2592; 0.4654 0.5697 0.2369; 0.9653 0.5698 0.2367; 0.4990 0.0024 0.2191; 0.9992 0.0023 0.2191; 0.6042 0.2919 0.1909; 0.1044 0.2915 0.1907; 0.6941 0.6113 0.1882; 0.1951 0.6113 0.1882", "Hf": "0.2727 0.4550 0.7580; 0.7728 0.4549 0.7579; 0.7642 0.9719 0.7541; 0.2643 0.9718 0.7541; 0.1104 0.7795 0.6831; 0.6103 0.7798 0.6831; 0.1067 0.2870 0.6818; 0.6067 0.2870 0.6818; 0.9483 0.1039 0.6097; 0.4483 0.1039 0.6097; 0.4471 0.6063 0.6092; 0.9471 0.6062 0.6092; 0.7865 0.4273 0.5366; 0.2865 0.4273 0.5366; 0.2860 0.9284 0.5364; 0.7860 0.9284 0.5364; 0.1249 0.7505 0.4637; 0.6249 0.7505 0.4637; 0.1244 0.2516 0.4635; 0.6244 0.2516 0.4635; 0.4639 0.0726 0.3909; 0.9639 0.0726 0.3909; 0.9627 0.5750 0.3905; 0.4627 0.5749 0.3904; 0.3043 0.3918 0.3183; 0.8043 0.3918 0.3183; 0.8008 0.8988 0.3170; 0.3005 0.8994 0.3170; 0.1467 0.7068 0.2460; 0.6469 0.7068 0.2460; 0.6383 0.2238 0.2423; 0.1384 0.2236 0.2420"}}, "notes_on_the_results": {"doubts": ["Any faces with which it leaves its phase are passed over, so its faces needn't be those that it has at other thicknesses.", "No barrier towards the lower film was calculated, so this one may only rest on a shoulder on the way there."]}, "run_times": ["a crystal's r²SCAN+rVV10 relaxation in VASP, with steps from PET-MAD, 6 runs (12 atoms): 264 to 519 s each on 8 vCPUs (AMD EPYC).", "a search of the faces with the learned potential PET-MAD, 5 runs (96 to 120 atoms): 254 to 1,501 s each on 16 vCPUs (AMD EPYC, Intel Xeon).", "a film's r²SCAN+rVV10 relaxation in VASP, with steps from PET-MAD, 28 runs (96 to 120 atoms): 1,025 to 11,680 s each on 32 vCPUs (AMD EPYC, Intel Xeon).", "relaxations with the learned potential PET-MAD, 4 runs (96 to 120 atoms): 78 to 258 s each on 8 vCPUs (AMD EPYC, Intel Xeon).", "a film's single points in VASP, in r²SCAN+rVV10, r²SCAN, PBEsol and the LDA, with Bader's charges by critic2, 2 runs (96 to 120 atoms): 2,080 to 3,743 s each on 32 vCPUs (AMD EPYC, Intel Xeon).", "a film's one-shot HSE06 single point in VASP, after one in r²SCAN+rVV10, 2 runs (96 to 120 atoms): 2,245 to 2,663 s each on 32 vCPUs (AMD EPYC).", "a crystal's single points in VASP, in r²SCAN+rVV10, r²SCAN, PBEsol and the LDA, with Bader's charges by critic2, 2 runs (12 atoms): 244 to 288 s each on 8 vCPUs (AMD EPYC).", "a crystal's one-shot HSE06 single point in VASP, after one in r²SCAN+rVV10, 3 runs (12 atoms): 135 to 234 s each on 8 vCPUs (AMD EPYC).", "a crystal's r²SCAN+rVV10 relaxation in VASP, with steps from PET-MAD, 3 runs (12 to 24 atoms): 415 to 482 s each on 16 vCPUs (AMD EPYC).", "a crystal's single points in VASP, in r²SCAN+rVV10, r²SCAN, PBEsol and the LDA, with Bader's charges by critic2 (12 atoms): 176 s on 16 vCPUs (AMD EPYC).", "a molecule's r²SCAN+rVV10 relaxation in VASP, and its single points in the other functionals (3 atoms): 457 s on 16 vCPUs (AMD EPYC)."]}